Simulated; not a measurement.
{"material": "amorphous SiO₂/largely crystalline HfO₂ with an oxide layer of 75% Y and 25% Ge", "family": "dipole layers between amorphous silica and largely crystalline hafnia", "design": {"dopant": "Y", "codopant": "Ge", "share": 25}, "added_cations_1e14_per_cm2": {"Ge": 1.81, "Y": 5.44}, "method": "Learned potentials made this structure. NEP89 quenched the two films, and PET-MAD relaxed them, and then, with every mass set to 25 u, melted the middle of the stack at 5000 K, held it at 3200 K for 4.5 ps, cooled it to 1400 K in 9 ps and then to 100 K, and relaxed it. r²SCAN at 500 eV (PAW, Γ point, dipole correction) then relaxed it for up to 12 steps, towards 0.12 eV/Å. Atoms tagged 0 stayed where the potentials put them, and those tagged 2 moved as one body. The undoped stacks' and crystalline oxides' values were calculated beforehand in the DFT code, with the same PAW files. A threshold shift is the vacuum step of a blank, which is the same stack with a layer of HfO₂, less this stack's.", "check_against_measurements": "This method missed its check: for six elements, differences between mean shifts were 0.32 V off, where 0.25 was allowed and predicting no change gives 0.44. That supports a large change's direction, and not its size. The other quantities are unchecked. No measured shift was compared for Ge. Measured with Y alone, in other stacks: −0.14 V for 0.1 nm of its oxide, and −0.22 V for 0.7 nm (Zheng et al., IEEE Transactions on Electron Devices, 2022).", "limits": "There is no silicon channel, gate metal or fixed charge, and the layer was put at the interface by hand. The potentials have no explicit long-range electrostatics. PET-MAD's energies favour large dipoles more than r²SCAN's do, so it probably exaggerates differences between layers. The slab's free faces can set its gap. The melt's height is fixed by an assumed volume for each oxide, which the added thickness mostly repeats.", "note": "This is one small glass. Its step scatters from glass to glass by 0.6 to 1.2 V, depending on the layer, so only the mean of many is a prediction. A state's shares are as the DFT code divides it among the atoms, and another division would give other shares.", "zero_of_the_shifts": "The blank only adds HfO₂ to HfO₂, which should shift nothing, yet its vacuum step lies 0.26 ± 0.05 V from that of the stack with no layer, for an unknown cause. So the zero of these shifts is unsure by about that much, and those from the blank were mostly more negative than the measured ones.", "threshold_shift_of_all_cells_V": {"mean": -0.322, "standard_error": 0.075, "cells": 128, "mean_from_the_stack_with_no_layer": -0.057}, "r2SCAN": {"vacuum_step_hafnia_less_silica_eV": -0.641, "slab_gap_eV": 3.798, "highest_filled_state_shares": {"O": 0.94, "Si": 0.01, "Hf": 0.01, "Y": 0.03, "Ge": 0.0}, "lowest_empty_state_shares": {"O": 0.61, "Si": 0.13, "Hf": 0.02, "Y": 0.05, "Ge": 0.19}, "threshold_shift_V": -0.787, "largest_force_left_eV_per_angstrom": 0.09, "dopants": {"Ge": {"effective_coordination_number": 3.96, "oxygen_bond_angstrom": 1.757, "share_of_its_oxygens_on_Si": 0.5, "share_of_its_oxygens_on_Hf": 0.38}, "Y": {"effective_coordination_number": 5.51, "oxygen_bond_angstrom": 2.263, "share_of_its_oxygens_on_Si": 0.52, "share_of_its_oxygens_on_Hf": 0.52}}, "Si_O_Si_bridges": 38, "oxygens_on_one_Si": 20, "O_O_bonds": 0}, "structure_from_the_learned_potentials": {"cell_angstrom": [10.5, 10.5, 29.0], "elements": "O Si Si Si O O O Si O O O Si Si O Si O Si Si Si O Si O O Si O O O Si Si O O O O O Si O O Si O O Si O O O O Si O O Si O O O O Si O Si O O O Si Si O O Si O O O O O O O O O O O O O O O Hf O O O Hf O O O Hf O O Hf O Hf O O O O Hf O O O Hf O O Hf O O Hf Hf Hf O O O Hf O Hf O O O O O Hf Hf Hf Hf O O O Hf Hf O O Hf O O O Hf Hf Hf O Hf O O O O O O O O O O Y O O O O O Y O Y Y Ge Y Y Ge", "tags": "001111000001101110010001101001100011101001111100110101001111100011011110122121111112121212212111211222211221211221212212121221111222122211212221111111111111111111111", "positions_angstrom": [[3.377, 3.662, 5.806], [4.443, 4.417, 6.789], [6.93, 6.278, 8.993], [2.298, 2.655, 13.057], [7.496, 6.729, 12.785], [10.489, 5.972, 14.648], [4.053, 10.207, 8.254], [3.452, 9.07, 7.251], [10.32, 10.194, 5.619], [0.429, 7.787, 6.902], [9.6, 4.135, 7.117], [3.775, 7.098, 11.277], [4.475, 9.989, 9.84], [0.727, 4.237, 5.162], [8.065, 3.202, 11.811], [3.454, 0.341, 10.859], [0.729, 7.862, 11.194], [1.226, 7.245, 8.251], [0.24, 4.218, 8.236], [1.697, 3.64, 14.238], [5.361, 7.169, 6.734], [0.87, 9.965, 8.074], [9.397, 2.346, 5.128], [8.446, 6.36, 11.538], [0.838, 1.134, 9.978], [4.699, 8.564, 6.347], [9.585, 2.566, 11.903], [9.644, 3.925, 5.53], [10.428, 0.563, 8.749], [2.195, 7.301, 11.638], [8.909, 0.231, 9.395], [4.219, 6.012, 6.667], [7.773, 5.666, 7.761], [6.551, 6.678, 5.742], [0.253, 3.585, 11.348], [9.91, 7.093, 11.728], [10.436, 3.826, 9.771], [0.819, 9.331, 6.574], [7.411, 1.938, 10.896], [2.749, 7.837, 8.089], [1.814, 3.294, 6.008], [7.838, 6.977, 10.127], [3.817, 2.522, 13.57], [4.73, 6.932, 12.57], [8.358, 4.725, 11.266], [3.072, 6.931, 16.448], [6.019, 4.172, 6.397], [0.948, 5.666, 8.347], [7.642, 0.325, 10.439], [5.967, 0.15, 10.016], [9.992, 1.498, 7.496], [0.776, 9.426, 11.656], [1.41, 1.772, 5.598], [4.599, 4.504, 9.791], [2.364, 9.515, 6.123], [7.235, 5.285, 6.252], [3.764, 5.844, 10.252], [1.829, 3.181, 11.567], [0.607, 7.853, 9.592], [0.225, 4.508, 14.118], [8.825, 5.402, 19.093], [4.112, 3.984, 8.314], [5.928, 7.349, 8.262], [10.37, 1.303, 5.914], [6.121, 5.053, 9.635], [0.133, 4.726, 12.496], [1.483, 3.366, 7.606], [7.761, 9.742, 11.583], [4.438, 8.494, 10.54], [3.448, 6.857, 18.105], [4.582, 3.341, 10.856], [8.346, 4.826, 5.135], [9.804, 3.421, 14.908], [3.454, 5.33, 22.054], [10.453, 0.079, 22.051], [0.281, 9.063, 17.89], [6.953, 7.857, 21.864], [6.766, 1.87, 18.207], [5.262, 3.883, 15.808], [3.58, 8.147, 19.691], [3.537, 9.596, 18.208], [10.218, 1.056, 18.249], [1.541, 1.314, 16.406], [10.454, 3.856, 23.44], [10.101, 6.21, 18.336], [8.702, 2.562, 23.811], [0.248, 3.57, 17.86], [1.704, 1.192, 22.334], [1.655, 1.284, 20.081], [5.203, 7.814, 23.82], [3.454, 3.854, 23.437], [5.358, 9.36, 19.837], [5.205, 1.191, 22.334], [8.762, 8.366, 16.479], [5.299, 4.015, 19.627], [5.172, 1.501, 20.224], [3.452, 2.603, 21.85], [8.881, 10.046, 17.768], [5.207, 6.823, 20.231], [1.707, 5.002, 23.871], [3.454, 0.076, 22.048], [8.704, 6.448, 22.351], [1.703, 2.562, 23.805], [8.68, 1.592, 20.264], [1.639, 5.14, 18.492], [8.704, 10.259, 23.868], [10.454, 5.332, 22.058], [6.817, 8.038, 19.766], [10.453, 9.111, 23.446], [1.833, 0.152, 18.348], [1.72, 3.836, 20.023], [5.204, 2.561, 23.806], [10.446, 2.607, 21.853], [10.29, 2.198, 16.405], [5.204, 5.001, 23.869], [0.076, 8.011, 19.716], [10.445, 7.858, 21.865], [8.701, 7.816, 23.826], [2.266, 8.21, 15.939], [6.952, 2.605, 21.851], [6.488, 8.732, 15.068], [8.703, 1.195, 22.336], [7.09, 2.985, 19.731], [5.206, 6.443, 22.348], [6.955, 3.854, 23.439], [7.53, 4.775, 18.364], [8.693, 9.056, 19.546], [3.489, 1.593, 18.227], [5.266, 0.438, 18.421], [3.454, 9.11, 23.443], [6.956, 5.33, 22.056], [1.705, 10.257, 23.865], [10.476, 2.53, 19.749], [5.203, 10.257, 23.866], [1.701, 7.815, 23.818], [8.706, 5.003, 23.872], [6.675, 0.252, 15.479], [3.603, 2.948, 19.739], [6.954, 9.109, 23.445], [1.62, 6.6, 20.066], [1.704, 6.444, 22.348], [6.955, 0.077, 22.051], [3.451, 7.855, 21.863], [9.131, 4.093, 19.997], [4.404, 6.412, 15.734], [3.306, 4.111, 17.943], [8.659, 0.848, 16.07], [5.033, 0.881, 16.279], [6.915, 3.356, 12.95], [1.706, 1.114, 12.904], [1.718, 9.149, 19.927], [0.258, 7.39, 16.12], [7.133, 6.019, 15.657], [6.848, 9.861, 17.509], [6.52, 7.281, 17.894], [8.532, 6.609, 20.184], [1.81, 5.828, 16.568], [5.413, 5.219, 17.594], [6.105, 0.296, 13.583], [6.352, 8.614, 12.774], [5.358, 1.864, 12.13], [7.167, 7.622, 16.278], [3.6, 2.571, 16.081], [5.813, 5.238, 14.19], [1.685, 0.365, 11.32]]}, "structure_after_r2SCAN": {"cell_angstrom": [10.5, 10.5, 29.0], "elements": "O Si Si Si O O O Si O O O Si Si O Si O Si Si Si O Si O O Si O O O Si Si O O O O O Si O O Si O O Si O O O O Si O O Si O O O O Si O Si O O O Si Si O O Si O O O O O O O O O O O O O O O Hf O O O Hf O O O Hf O O Hf O Hf O O O O Hf O O O Hf O O Hf O O Hf Hf Hf O O O Hf O Hf O O O O O Hf Hf Hf Hf O O O Hf Hf O O Hf O O O Hf Hf Hf O Hf O O O O O O O O O O Y O O O O O Y O Y Y Ge Y Y Ge", "tags": "001111000001101110010001101001100011101001111100110101001111100011011110122121111112121212212111211222211221211221212212121221111222122211212221111111111111111111111", "positions_angstrom": [[3.377, 3.662, 5.806], [4.443, 4.417, 6.789], [6.935, 6.289, 8.98], [2.253, 2.572, 13.068], [7.509, 6.76, 12.664], [10.665, 6.054, 14.532], [4.053, 10.207, 8.254], [3.452, 9.07, 7.251], [10.32, 10.194, 5.619], [0.429, 7.787, 6.902], [9.6, 4.135, 7.117], [3.767, 7.113, 11.21], [4.442, 10.02, 9.839], [0.727, 4.237, 5.162], [8.091, 3.202, 11.722], [3.415, 0.366, 10.845], [0.745, 7.853, 11.184], [1.226, 7.245, 8.251], [0.24, 4.218, 8.236], [1.555, 3.503, 14.248], [5.361, 7.169, 6.734], [0.87, 9.965, 8.074], [9.397, 2.346, 5.128], [8.482, 6.37, 11.459], [0.807, 1.118, 9.999], [4.699, 8.564, 6.347], [9.595, 2.56, 11.886], [9.644, 3.925, 5.53], [10.428, 0.563, 8.749], [2.204, 7.3, 11.646], [8.896, 0.217, 9.317], [4.219, 6.012, 6.667], [7.773, 5.666, 7.761], [6.551, 6.678, 5.742], [0.275, 3.548, 11.315], [9.934, 7.08, 11.699], [10.441, 3.784, 9.748], [0.819, 9.331, 6.574], [7.449, 1.951, 10.788], [2.749, 7.837, 8.089], [1.814, 3.294, 6.008], [7.902, 6.992, 10.05], [3.79, 2.514, 13.49], [4.791, 6.917, 12.423], [8.394, 4.732, 11.198], [3.5, 7.181, 16.086], [6.019, 4.172, 6.397], [0.948, 5.666, 8.347], [7.654, 0.33, 10.379], [5.93, 0.18, 10.049], [9.992, 1.498, 7.496], [0.769, 9.402, 11.68], [1.41, 1.772, 5.598], [4.573, 4.56, 9.772], [2.364, 9.515, 6.123], [7.235, 5.285, 6.252], [3.705, 5.898, 10.141], [1.819, 3.077, 11.566], [0.624, 7.869, 9.588], [0.182, 4.576, 14.018], [9.157, 5.55, 18.712], [4.112, 3.984, 8.314], [5.928, 7.349, 8.262], [10.37, 1.303, 5.914], [6.105, 5.103, 9.662], [0.205, 4.746, 12.393], [1.483, 3.366, 7.606], [7.827, 9.697, 11.458], [4.392, 8.524, 10.495], [3.978, 7.122, 17.687], [4.536, 3.428, 10.86], [8.346, 4.826, 5.135], [9.66, 3.573, 14.751], [3.809, 5.464, 21.664], [10.808, 0.213, 21.661], [0.676, 9.203, 17.49], [7.308, 7.991, 21.474], [7.116, 2.038, 17.82], [5.53, 4.005, 15.548], [3.961, 8.306, 19.32], [3.899, 9.772, 17.86], [10.537, 1.215, 17.83], [1.906, 1.344, 16.067], [10.809, 3.99, 23.05], [10.425, 6.336, 17.961], [9.057, 2.696, 23.421], [0.629, 3.676, 17.429], [2.058, 1.326, 21.944], [1.98, 1.422, 19.701], [5.558, 7.948, 23.429], [3.809, 3.988, 23.046], [5.731, 9.511, 19.473], [5.56, 1.326, 21.944], [9.154, 8.476, 16.099], [5.634, 4.169, 19.272], [5.535, 1.665, 19.85], [3.807, 2.737, 21.46], [9.256, 10.164, 17.385], [5.578, 6.972, 19.844], [2.062, 5.136, 23.48], [3.808, 0.21, 21.658], [9.058, 6.582, 21.961], [2.058, 2.696, 23.414], [9.029, 1.724, 19.871], [1.893, 5.238, 18.089], [9.059, 10.393, 23.478], [10.809, 5.466, 21.668], [7.195, 8.196, 19.394], [10.807, 9.246, 23.056], [2.191, 0.284, 17.971], [2.037, 3.984, 19.657], [5.558, 2.695, 23.416], [10.801, 2.741, 21.463], [10.648, 2.287, 15.997], [5.559, 5.135, 23.479], [0.454, 8.136, 19.33], [10.799, 7.993, 21.475], [9.056, 7.95, 23.436], [2.751, 8.457, 15.482], [7.307, 2.739, 21.461], [6.844, 8.832, 14.798], [9.058, 1.329, 21.946], [7.433, 3.14, 19.347], [5.561, 6.578, 21.957], [7.31, 3.988, 23.049], [7.844, 4.916, 18.033], [9.081, 9.185, 19.161], [3.834, 1.751, 17.909], [5.626, 0.592, 18.083], [3.808, 9.244, 23.053], [7.31, 5.464, 21.666], [2.06, 10.391, 23.475], [10.812, 2.653, 19.362], [5.557, 10.391, 23.476], [2.056, 7.95, 23.428], [9.06, 5.137, 23.482], [7.016, 0.362, 15.188], [3.937, 3.128, 19.385], [7.309, 9.244, 23.055], [1.997, 6.735, 19.63], [2.059, 6.579, 21.958], [7.309, 0.211, 21.661], [3.806, 7.989, 21.472], [9.511, 4.235, 19.591], [4.771, 6.57, 15.342], [3.618, 4.298, 17.6], [9.042, 0.902, 15.656], [5.384, 1.006, 15.977], [6.932, 3.347, 12.83], [1.664, 1.039, 12.937], [2.069, 9.286, 19.558], [0.716, 7.703, 15.662], [7.456, 6.057, 15.375], [7.23, 10.024, 17.175], [6.935, 7.435, 17.54], [8.872, 6.742, 19.813], [2.193, 6.149, 16.266], [5.737, 5.406, 17.283], [6.213, 0.34, 13.349], [6.352, 8.665, 12.636], [5.36, 1.901, 12.044], [7.592, 7.67, 15.92], [3.923, 2.674, 15.853], [6.036, 5.334, 13.934], [1.662, 0.348, 11.331]]}, "run_times": ["melt and quench of 2 cells with the learned potential PET-MAD, 64 runs (165 atoms): 2,286 to 6,324 s each on 4 vCPUs (AMD EPYC, Intel Xeon).", "r²SCAN relaxation, 128 runs (165 atoms): 93 to 1,275 s each on 16 vCPUs (AMD EPYC, Intel Xeon).", "HSE06 single point, 4 runs (165 atoms): 415 to 929 s each on 16 vCPUs (AMD EPYC, Intel Xeon)."]}